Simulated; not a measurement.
{"formula": "Li2HgCl4", "space_group": "P-42m", "property": "Bader charges", "method": {"name": "r²SCAN+rVV10, with Bader's analysis of the density", "program": "our DFT code", "known_error": "In our tests on over 100 crystals, our DFT code's and VASP's mean charges of an element differed by 0.01 e in the median, and by about 0.3 e at most, in perchlorates, where our DFT code's match a calculation with all the electrons."}, "notes": ["A Bader charge is not an oxidation state: in a salt it's usually smaller, and in an alloy it also counts how the atoms share the space.", "Our own script averages the atoms' charges, and gives any maximum of the density on a bond between two like atoms of a non-metal or metalloid to those atoms.", "The values leave out spin–orbit coupling.", "The remaining notes are on the crystal's structure and ground state.", "The gap of a halide in r²SCAN+rVV10 is typically 25 to 35% too narrow, by our tests."], "structure": {"cell": {"a": 5.455, "c": 5.597}, "sites": [["Li", "2e", 0.5, 0, 0], ["Hg", "1b", 0.5, 0.5, 0.5], ["Cl", "4n", 0.2351, 0.2351, 0.2381]], "relaxed_in": "r²SCAN+rVV10", "starting_structure": "a calculated one from the Alexandria database"}, "values": {"mean_charges_e": {"Li": 0.9, "Hg": 0.89, "Cl": -0.67}, "mean_basin_volumes_Å3": {"Li": 3.6, "Hg": 24.7, "Cl": 33.7}}, "ground_state": {"method": "r²SCAN+rVV10", "program": "our DFT code", "energy_above_hull_meV_per_atom": 55, "magnetic_order": "none"}, "notes_on_the_results": {"notes": ["The remaining notes are on the crystal's structure and ground state.", "Another structure of this formula, one built by analogy with a form of Li₂ZnCl₄, in space group Fd-3m, lies 31 meV per atom below the crystal."]}, "run_times": {"this_property": ["Our DFT code, r²SCAN+rVV10 single point with Bader charges (7 atoms, 250 k-points): 14 s on 4 vCPUs (Intel Xeon)."]}}